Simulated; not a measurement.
{"material": "amorphous Al₂O₃ on Si", "family": "amorphous insulators on silicon, germanium and other cubic channels", "design": {"channel": "Si", "host": "Al", "guest": null, "share": 0.2, "nitrogen": 0}, "what": "one periodic stack of amorphous Al₂O₃ and Si(001), with two interfaces", "formula": "Al54O97Si88", "method": "A stack is periodic, with two abrupt interfaces on Si(001), and has no native oxide, interlayer, hydrogen or fixed charge. The insulator has just enough extra anions to take the electrons of the faces' cut bonds. The insulator was melted and quenched between the faces by the learned potential PET-MAD, with every mass set to 25 u, under restraints that keep the channel whole, its back bonds free of anions, the anions apart and the film unpolarised. Then r²SCAN relaxed it for up to about eight steps at one k-point, with the channel's inner planes held, and lined up the two sides by the potentials at their atoms. The insulator's edges are medians over 6 cells of the glass alone, which PET-MAD quenched and r²SCAN relaxed. They are from PBE0 with 1/ε∞ of exact exchange, in one snapshot of PET-MAD's zero-point and 300 K vibrations. The channel's edges are HSE06's at r²SCAN's lattice, with the valence edge raised as spin–orbit coupling raises r²SCAN's. The code is our DFT code, but for the channel's lattice and spin–orbit shift and the glass's ε∞, which are VASP's.", "check_against_measurements": {"summary": "This method failed its check, against internal photoemission from one group on 12 channels and photoemission from seven groups on silicon. Between channels, a change in the insulator's conduction edge over the channel's valence edge was 0.68 eV off (root mean square), where 0.5 was allowed and predicting no change gives 0.70. A change of insulator was 0.69 eV off for electrons, against 0.64, and 0.87 for holes, against 0.92. Without silica, both were about twice as far off as predicting no change. Against internal photoemission, the conduction edges of insulators other than silica lay 0.5 eV too low on silicon, on average, and 0.5 eV too high on germanium. Barriers for holes were 0.7 eV too high on average, and Al₂O₃'s and HfO₂'s on silicon 0.9 to 2.3 eV too high. Nine of the alloy channels weren't compared, SiGe among them. The channel's gap, which the barrier for electrons subtracts, is unchecked, as are the density, the permittivity and the bonds.", "properties": {}}, "caveats": ["The potential feels no long-range field, and it sets where the ions near the interface end up, and so the interface's dipole. Melting eight pairs again in r²SCAN moved their mean barriers by up to 0.7 eV, and the standard errors leave that out.", "A stack has a gap if r²SCAN gives it over 0.3 eV at its one k-point. The others are averaged in, and the mean is unsound if they are the majority.", "By our own rule, a cell is partly crystallised if its cations' strongest Bragg peak is over half a perfect crystal's. Glassy ones have 0.15 to 0.4 of it, and some lie between.", "The hybrid's gaps of these glasses can miss those of real films by about 2 eV either way. Silica's is 9.9 eV against a measured 8.9 (Afanas'ev and Stesmans, 2000)."], "why_null": "On silicon, melts by this potential put the conduction edges of Al₂O₃, AlN and ZrO₂ 0.9 to 1.7 eV below those from internal photoemission, so such melts' barriers are left null where the cations are mostly Al or mostly Zr.", "against_photoemission": "In this design's mean, the insulator's conduction edge over the channel's valence edge is 1.12 eV below the median of 4 series of measurements (whose values span 0.6 eV), and the barrier for holes is 1.76 eV above the median of 6 series of measurements (whose values span 1.0 eV).", "this_stack": {"electron_barrier_ev": null, "hole_barrier_ev": null, "r2scan_gap_at_one_k_point_ev": 0.786}, "mean_of_all_stacks": {"electron_barrier_ev": null, "hole_barrier_ev": null, "percent_with_a_gap": 90.0}, "partly_crystallised": false, "strongest_bragg_peak_of_the_cations": 0.164, "mean_atom_of_the_channel_faces": {"bonds_to_insulator_anions": 1.938, "bonds_to_insulator_cations": 0.062, "bonds_along_the_face": 0.125, "share_with_under_four_bonds": 0.0}, "largest_force_left_ev_angstrom": 0.537, "quench_ps": 13.8, "structure_from_learned_potential": {"lattice_angstrom": [[10.88, 0.0, 0.0], [0.0, 10.88, 0.0], [0.0, 0.0, 31.815]], "sites_fractional": [["Si", 0.9858, 0.9999, 0.4211], ["Si", 0.2833, 0.2843, 0.4274], ["Si", 0.9831, 0.5084, 0.4249], ["Si", 0.2757, 0.7603, 0.4272], ["Si", 0.4585, 0.9912, 0.4324], ["Si", 0.8019, 0.2759, 0.4306], ["Si", 0.5034, 0.4711, 0.4278], ["Si", 0.7983, 0.7824, 0.4251], ["Si", 0.1307, 0.3891, 0.3884], ["Si", 0.3738, 0.1323, 0.3841], ["Si", 0.1294, 0.8724, 0.3862], ["Si", 0.3891, 0.6198, 0.3866], ["Si", 0.6401, 0.3643, 0.3865], ["Si", 0.879, 0.1356, 0.3799], ["Si", 0.6253, 0.8844, 0.3934], ["Si", 0.876, 0.633, 0.379], ["Si", 0.0114, 0.2592, 0.3418], ["Si", 0.25, 0.001, 0.3425], ["Si", 0.0069, 0.755, 0.3403], ["Si", 0.2555, 0.5055, 0.3429], ["Si", 0.5067, 0.2505, 0.3423], ["Si", 0.7453, 0.0034, 0.3436], ["Si", 0.5081, 0.7548, 0.3449], ["Si", 0.7478, 0.5002, 0.3415], ["Si", 0.125, 0.125, 0.2992], ["Si", 0.375, 0.375, 0.2992], ["Si", 0.125, 0.625, 0.2992], ["Si", 0.375, 0.875, 0.2992], ["Si", 0.625, 0.125, 0.2992], ["Si", 0.875, 0.375, 0.2992], ["Si", 0.625, 0.625, 0.2992], ["Si", 0.875, 0.875, 0.2992], ["Si", 0.0, 0.0, 0.2565], ["Si", 0.25, 0.25, 0.2565], ["Si", 0.0, 0.5, 0.2565], ["Si", 0.25, 0.75, 0.2565], ["Si", 0.5, 0.0, 0.2565], ["Si", 0.75, 0.25, 0.2565], ["Si", 0.5, 0.5, 0.2565], ["Si", 0.75, 0.75, 0.2565], ["Si", 0.125, 0.375, 0.2137], ["Si", 0.375, 0.125, 0.2137], ["Si", 0.125, 0.875, 0.2137], ["Si", 0.375, 0.625, 0.2137], ["Si", 0.625, 0.375, 0.2137], ["Si", 0.875, 0.125, 0.2137], ["Si", 0.625, 0.875, 0.2137], ["Si", 0.875, 0.625, 0.2137], ["Si", 0.0, 0.25, 0.171], ["Si", 0.25, 0.0, 0.171], ["Si", 0.0, 0.75, 0.171], ["Si", 0.25, 0.5, 0.171], ["Si", 0.5, 0.25, 0.171], ["Si", 0.75, 0.0, 0.171], ["Si", 0.5, 0.75, 0.171], ["Si", 0.75, 0.5, 0.171], ["Si", 0.125, 0.125, 0.1282], ["Si", 0.375, 0.375, 0.1282], ["Si", 0.125, 0.625, 0.1282], ["Si", 0.375, 0.875, 0.1282], ["Si", 0.625, 0.125, 0.1282], ["Si", 0.875, 0.375, 0.1282], ["Si", 0.625, 0.625, 0.1282], ["Si", 0.875, 0.875, 0.1282], ["Si", 0.9992, 0.0028, 0.0848], ["Si", 0.2498, 0.247, 0.087], ["Si", 0.002, 0.5003, 0.0829], ["Si", 0.2492, 0.75, 0.0827], ["Si", 0.5009, 0.9979, 0.0849], ["Si", 0.7523, 0.2498, 0.0831], ["Si", 0.5023, 0.4996, 0.0857], ["Si", 0.7555, 0.746, 0.0864], ["Si", 0.1322, 0.3701, 0.0423], ["Si", 0.3704, 0.1216, 0.0439], ["Si", 0.1168, 0.8744, 0.0414], ["Si", 0.3765, 0.617, 0.0408], ["Si", 0.6259, 0.3775, 0.041], ["Si", 0.8828, 0.1303, 0.0389], ["Si", 0.633, 0.8713, 0.0448], ["Si", 0.8818, 0.6334, 0.0401], ["Si", 0.0348, 0.2345, 0.9934], ["Si", 0.2287, 0.0131, 0.9984], ["Si", 0.9865, 0.7648, 0.9891], ["Si", 0.2995, 0.4435, 0.002], ["Si", 0.4588, 0.2829, 0.0048], ["Si", 0.7733, 0.9786, 0.001], ["Si", 0.53, 0.7239, 0.003], ["Si", 0.7397, 0.5217, 0.9987], ["O", 0.4411, 0.0555, 0.4812], ["O", 0.4763, 0.0068, 0.911], ["O", 0.949, 0.9259, 0.7021], ["Al", 0.8677, 0.6287, 0.6839], ["Al", 0.0764, 0.4093, 0.5469], ["O", 0.7338, 0.2239, 0.8141], ["Al", 0.2487, 0.4207, 0.8993], ["O", 0.3098, 0.258, 0.8932], ["O", 0.8892, 0.3976, 0.4407], ["O", 0.9737, 0.2539, 0.6926], ["Al", 0.1326, 0.6856, 0.9278], ["Al", 0.9671, 0.3771, 0.6527], ["Al", 0.8925, 0.7008, 0.8144], ["O", 0.5444, 0.5972, 0.7015], ["Al", 0.3074, 0.565, 0.5846], ["O", 0.9842, 0.5496, 0.5368], ["Al", 0.5335, 0.0418, 0.7372], ["O", 0.4029, 0.3824, 0.7181], ["O", 0.3699, 0.9909, 0.7367], ["O", 0.6335, 0.6247, 0.9824], ["O", 0.8115, 0.0775, 0.7337], ["O", 0.94, 0.0599, 0.5535], ["O", 0.5434, 0.2572, 0.8751], ["O", 0.5343, 0.0699, 0.6818], ["Al", 0.7508, 0.5237, 0.852], ["O", 0.7771, 0.2098, 0.5628], ["O", 0.7881, 0.1378, 0.6467], ["O", 0.9561, 0.8467, 0.8528], ["O", 0.3562, 0.136, 0.55], ["O", 0.9704, 0.3095, 0.6035], ["O", 0.8833, 0.8279, 0.7774], ["O", 0.9002, 0.4573, 0.8725], ["O", 0.1947, 0.9052, 0.6808], ["O", 0.9654, 0.7997, 0.528], ["O", 0.8138, 0.558, 0.7985], ["O", 0.8801, 0.8798, 0.9877], ["Al", 0.4503, 0.6449, 0.6519], ["O", 0.6322, 0.8979, 0.7386], ["Al", 0.2441, 0.397, 0.6382], ["O", 0.4897, 0.7742, 0.9564], ["O", 0.3823, 0.5056, 0.878], ["O", 0.9234, 0.525, 0.7239], ["Al", 0.6421, 0.9718, 0.9148], ["O", 0.7615, 0.7425, 0.7005], ["O", 0.5971, 0.6085, 0.6234], ["O", 0.8352, 0.4962, 0.6503], ["O", 0.1911, 0.1916, 0.748], ["Al", 0.6275, 0.2696, 0.5638], ["Al", 0.5956, 0.5692, 0.5686], ["O", 0.26, 0.0964, 0.8231], ["Al", 0.0745, 0.8146, 0.7028], ["O", 0.2986, 0.6885, 0.8161], ["O", 0.7875, 0.2054, 0.475], ["O", 0.7088, 0.8175, 0.9167], ["O", 0.6925, 0.0302, 0.9632], ["Al", 0.2973, 0.3358, 0.7544], ["Al", 0.0499, 0.4985, 0.8526], ["O", 0.1921, 0.4461, 0.5873], ["Al", 0.2664, 0.2482, 0.8388], ["O", 0.889, 0.8955, 0.4384], ["Al", 0.0586, 0.2875, 0.7401], ["O", 0.5841, 0.5233, 0.4659], ["Al", 0.3304, 0.998, 0.521], ["Al", 0.121, 0.1552, 0.4955], ["O", 0.6201, 0.4322, 0.8276], ["O", 0.1093, 0.4514, 0.6669], ["Al", 0.5262, 0.4268, 0.8726], ["Al", 0.6262, 0.1784, 0.655], ["O", 0.4431, 0.5908, 0.5503], ["O", 0.5461, 0.187, 0.6053], ["O", 0.2702, 0.4514, 0.9531], ["Al", 0.6817, 0.4652, 0.6346], ["Al", 0.6018, 0.3012, 0.7918], ["Al", 0.9908, 0.9316, 0.8081], ["Al", 0.0358, 0.9311, 0.545], ["Al", 0.0891, 0.5501, 0.7136], ["O", 0.4665, 0.8035, 0.6781], ["O", 0.182, 0.4499, 0.506], ["O", 0.4038, 0.3634, 0.4455], ["O", 0.4799, 0.7594, 0.8811], ["Al", 0.2416, 0.0407, 0.7732], ["O", 0.3534, 0.8857, 0.439], ["O", 0.1518, 0.4233, 0.7457], ["Al", 0.4428, 0.1738, 0.9099], ["Al", 0.8758, 0.1836, 0.5198], ["O", 0.132, 0.552, 0.897], ["O", 0.7728, 0.2697, 0.9063], ["O", 0.3705, 0.5022, 0.6358], ["Al", 0.9006, 0.1576, 0.6016], ["Al", 0.8266, 0.4452, 0.7603], ["O", 0.167, 0.0093, 0.5171], ["O", 0.3583, 0.8582, 0.5439], ["Al", 0.5991, 0.7587, 0.7083], ["O", 0.1386, 0.8961, 0.7828], ["O", 0.1297, 0.8985, 0.5912], ["Al", 0.4143, 0.216, 0.5025], ["O", 0.2603, 0.2179, 0.4754], ["Al", 0.3846, 0.8648, 0.9228], ["O", 0.7071, 0.0346, 0.8716], ["Al", 0.5501, 0.4308, 0.7115], ["Al", 0.8795, 0.6667, 0.5203], ["Al", 0.8605, 0.794, 0.8944], ["O", 0.1345, 0.1241, 0.9837], ["O", 0.145, 0.6927, 0.7364], ["O", 0.2217, 0.6703, 0.5489], ["O", 0.025, 0.0927, 0.4586], ["O", 0.6284, 0.5446, 0.8948], ["Al", 0.8069, 0.8989, 0.7334], ["O", 0.2571, 0.6978, 0.4746], ["Al", 0.91, 0.0926, 0.6853], ["Al", 0.133, 0.6002, 0.5026], ["O", 0.4817, 0.2378, 0.9577], ["Al", 0.254, 0.8006, 0.582], ["O", 0.6217, 0.3484, 0.6674], ["O", 0.154, 0.3715, 0.8506], ["O", 0.2862, 0.2471, 0.6339], ["O", 0.8035, 0.6789, 0.8607], ["Al", 0.7011, 0.191, 0.8681], ["O", 0.6518, 0.4209, 0.5825], ["O", 0.0132, 0.6873, 0.6746], ["O", 0.0133, 0.075, 0.638], ["O", 0.0243, 0.2627, 0.5212], ["O", 0.6712, 0.3976, 0.7484], ["O", 0.5417, 0.2859, 0.5195], ["O", 0.0451, 0.6319, 0.8159], ["O", 0.2635, 0.7563, 0.9053], ["O", 0.2903, 0.9452, 0.9596], ["Al", 0.5959, 0.6972, 0.9139], ["O", 0.9201, 0.3116, 0.7695], ["O", 0.9671, 0.0833, 0.8019], ["O", 0.5141, 0.7553, 0.4885], ["O", 0.8146, 0.4754, 0.9591], ["Al", 0.3694, 0.9416, 0.6812], ["O", 0.3247, 0.0112, 0.6299], ["O", 0.9988, 0.3028, 0.9506], ["Al", 0.3824, 0.153, 0.6063], ["Al", 0.8481, 0.1648, 0.7814], ["O", 0.9733, 0.7496, 0.9328], ["O", 0.3654, 0.3262, 0.8034], ["Al", 0.6361, 0.6589, 0.4876], ["O", 0.027, 0.6091, 0.4592], ["O", 0.5477, 0.1729, 0.7651], ["Al", 0.3528, 0.6692, 0.8657], ["Al", 0.8769, 0.3721, 0.9226], ["O", 0.7131, 0.6336, 0.5374], ["O", 0.1221, 0.691, 0.9829], ["Al", 0.1545, 0.9964, 0.6358], ["Al", 0.1686, 0.7257, 0.7908], ["O", 0.3317, 0.7112, 0.6175], ["Al", 0.3815, 0.7135, 0.5148], ["O", 0.7829, 0.7068, 0.4701]]}, "structure_after_r2scan": {"lattice_angstrom": [[10.88, 0.0, 0.0], [0.0, 10.88, 0.0], [0.0, 0.0, 31.815]], "sites_fractional": [["Si", 0.981, 0.9959, 0.4202], ["Si", 0.277, 0.2828, 0.4275], ["Si", 0.9764, 0.5042, 0.4241], ["Si", 0.2681, 0.7548, 0.4272], ["Si", 0.4485, 0.9861, 0.4337], ["Si", 0.7953, 0.2729, 0.4302], ["Si", 0.4967, 0.4722, 0.4267], ["Si", 0.7923, 0.7805, 0.4262], ["Si", 0.1251, 0.3856, 0.3882], ["Si", 0.3698, 0.1294, 0.385], ["Si", 0.1243, 0.8679, 0.3863], ["Si", 0.3841, 0.6197, 0.386], ["Si", 0.6349, 0.363, 0.3869], ["Si", 0.8743, 0.1332, 0.3798], ["Si", 0.6192, 0.8814, 0.3946], ["Si", 0.8691, 0.6318, 0.3793], ["Si", 0.008, 0.2561, 0.3416], ["Si", 0.2471, 0.9977, 0.3428], ["Si", 0.0023, 0.7513, 0.3402], ["Si", 0.2522, 0.5023, 0.3427], ["Si", 0.5036, 0.248, 0.3424], ["Si", 0.7418, 0.0, 0.3437], ["Si", 0.505, 0.7535, 0.3447], ["Si", 0.7444, 0.4972, 0.3414], ["Si", 0.125, 0.125, 0.2992], ["Si", 0.375, 0.375, 0.2992], ["Si", 0.125, 0.625, 0.2992], ["Si", 0.375, 0.875, 0.2992], ["Si", 0.625, 0.125, 0.2992], ["Si", 0.875, 0.375, 0.2992], ["Si", 0.625, 0.625, 0.2992], ["Si", 0.875, 0.875, 0.2992], ["Si", 0.0, 0.0, 0.2565], ["Si", 0.25, 0.25, 0.2565], ["Si", 0.0, 0.5, 0.2565], ["Si", 0.25, 0.75, 0.2565], ["Si", 0.5, 0.0, 0.2565], ["Si", 0.75, 0.25, 0.2565], ["Si", 0.5, 0.5, 0.2565], ["Si", 0.75, 0.75, 0.2565], ["Si", 0.125, 0.375, 0.2137], ["Si", 0.375, 0.125, 0.2137], ["Si", 0.125, 0.875, 0.2137], ["Si", 0.375, 0.625, 0.2137], ["Si", 0.625, 0.375, 0.2137], ["Si", 0.875, 0.125, 0.2137], ["Si", 0.625, 0.875, 0.2137], ["Si", 0.875, 0.625, 0.2137], ["Si", 0.0, 0.25, 0.171], ["Si", 0.25, 0.0, 0.171], ["Si", 0.0, 0.75, 0.171], ["Si", 0.25, 0.5, 0.171], ["Si", 0.5, 0.25, 0.171], ["Si", 0.75, 0.0, 0.171], ["Si", 0.5, 0.75, 0.171], ["Si", 0.75, 0.5, 0.171], ["Si", 0.125, 0.125, 0.1282], ["Si", 0.375, 0.375, 0.1282], ["Si", 0.125, 0.625, 0.1282], ["Si", 0.375, 0.875, 0.1282], ["Si", 0.625, 0.125, 0.1282], ["Si", 0.875, 0.375, 0.1282], ["Si", 0.625, 0.625, 0.1282], ["Si", 0.875, 0.875, 0.1282], ["Si", 0.9979, 0.9974, 0.083], ["Si", 0.2471, 0.2489, 0.0873], ["Si", 0.0001, 0.5021, 0.0832], ["Si", 0.2547, 0.7435, 0.0843], ["Si", 0.4984, 0.0, 0.0854], ["Si", 0.7506, 0.2515, 0.0836], ["Si", 0.5024, 0.4985, 0.0862], ["Si", 0.7511, 0.7499, 0.0871], ["Si", 0.1274, 0.3717, 0.0429], ["Si", 0.3693, 0.1248, 0.0445], ["Si", 0.1398, 0.8779, 0.0424], ["Si", 0.3758, 0.6141, 0.0411], ["Si", 0.6208, 0.3749, 0.041], ["Si", 0.8795, 0.1328, 0.0395], ["Si", 0.628, 0.8743, 0.0452], ["Si", 0.8696, 0.6297, 0.0412], ["Si", 0.0281, 0.2371, 0.9951], ["Si", 0.2303, 0.0247, 0.9982], ["Si", 0.9458, 0.7578, 0.9858], ["Si", 0.2961, 0.4418, 0.0041], ["Si", 0.454, 0.2849, 0.0055], ["Si", 0.7661, 0.9851, 0.0027], ["Si", 0.5249, 0.7267, 0.0047], ["Si", 0.7284, 0.5208, 0.0001], ["O", 0.4285, 0.0486, 0.483], ["O", 0.4698, 0.0089, 0.9115], ["O", 0.9254, 0.9184, 0.7034], ["Al", 0.8447, 0.6209, 0.6855], ["Al", 0.0605, 0.4058, 0.5468], ["O", 0.7126, 0.2216, 0.8144], ["Al", 0.2369, 0.4249, 0.9024], ["O", 0.298, 0.2609, 0.8953], ["O", 0.8829, 0.394, 0.4406], ["O", 0.9553, 0.2459, 0.6936], ["Al", 0.1183, 0.7014, 0.9307], ["Al", 0.9477, 0.3703, 0.6541], ["Al", 0.8716, 0.689, 0.8118], ["O", 0.5237, 0.5906, 0.7021], ["Al", 0.2882, 0.559, 0.5851], ["O", 0.9681, 0.5443, 0.5359], ["Al", 0.5121, 0.038, 0.7386], ["O", 0.3787, 0.3771, 0.7186], ["O", 0.3468, 0.9861, 0.7381], ["O", 0.6269, 0.6284, 0.9822], ["O", 0.7882, 0.0709, 0.7345], ["O", 0.923, 0.0575, 0.5544], ["O", 0.5307, 0.2567, 0.8757], ["O", 0.5191, 0.0709, 0.6843], ["Al", 0.7348, 0.5225, 0.8537], ["O", 0.7594, 0.206, 0.5634], ["O", 0.7687, 0.1337, 0.6476], ["O", 0.9471, 0.8568, 0.8586], ["O", 0.3408, 0.1258, 0.5522], ["O", 0.9507, 0.3024, 0.6053], ["O", 0.865, 0.8245, 0.78], ["O", 0.8877, 0.4661, 0.8755], ["O", 0.1708, 0.8951, 0.6818], ["O", 0.9482, 0.7971, 0.5306], ["O", 0.7966, 0.547, 0.7994], ["O", 0.8813, 0.8917, 0.9889], ["Al", 0.4301, 0.6392, 0.6525], ["O", 0.6102, 0.8917, 0.74], ["Al", 0.2235, 0.3921, 0.6392], ["O", 0.4789, 0.7781, 0.9587], ["O", 0.3697, 0.5084, 0.8804], ["O", 0.9001, 0.5175, 0.7254], ["Al", 0.6345, 0.9732, 0.9161], ["O", 0.7397, 0.7349, 0.7029], ["O", 0.5769, 0.6054, 0.6237], ["O", 0.8141, 0.4897, 0.6516], ["O", 0.1716, 0.1876, 0.7494], ["Al", 0.61, 0.2652, 0.565], ["Al", 0.5787, 0.5651, 0.569], ["O", 0.2393, 0.0999, 0.8253], ["Al", 0.0497, 0.8069, 0.7038], ["O", 0.2799, 0.69, 0.819], ["O", 0.7782, 0.2027, 0.4749], ["O", 0.6964, 0.8169, 0.9183], ["O", 0.6889, 0.0322, 0.9634], ["Al", 0.2751, 0.3319, 0.7556], ["Al", 0.0374, 0.5063, 0.8571], ["O", 0.1712, 0.4427, 0.5886], ["Al", 0.2494, 0.2516, 0.8414], ["O", 0.8844, 0.8929, 0.4391], ["Al", 0.0371, 0.2806, 0.7414], ["O", 0.5749, 0.5233, 0.4657], ["Al", 0.3138, 0.9904, 0.5218], ["Al", 0.1095, 0.1548, 0.4953], ["O", 0.6023, 0.4323, 0.8294], ["O", 0.0891, 0.446, 0.6686], ["Al", 0.513, 0.4277, 0.8752], ["Al", 0.6082, 0.1758, 0.6564], ["O", 0.4253, 0.5845, 0.551], ["O", 0.5284, 0.1826, 0.6066], ["O", 0.2593, 0.4569, 0.9557], ["Al", 0.6602, 0.462, 0.6358], ["Al", 0.5757, 0.297, 0.7944], ["Al", 0.9731, 0.9303, 0.8114], ["Al", 0.0193, 0.9299, 0.5457], ["Al", 0.0662, 0.5447, 0.7155], ["O", 0.4429, 0.7958, 0.6803], ["O", 0.1692, 0.4438, 0.5071], ["O", 0.3924, 0.3698, 0.4433], ["O", 0.4672, 0.7582, 0.8836], ["Al", 0.2219, 0.0401, 0.7757], ["O", 0.3422, 0.8816, 0.4403], ["O", 0.1285, 0.4178, 0.7478], ["Al", 0.4312, 0.1745, 0.911], ["Al", 0.8606, 0.1818, 0.5209], ["O", 0.1206, 0.5628, 0.9014], ["O", 0.7628, 0.2759, 0.9047], ["O", 0.3502, 0.4971, 0.6364], ["Al", 0.8813, 0.1523, 0.6028], ["Al", 0.8023, 0.4349, 0.7611], ["O", 0.1509, 0.0072, 0.5177], ["O", 0.3404, 0.8506, 0.5446], ["Al", 0.5767, 0.7519, 0.7102], ["O", 0.1209, 0.8952, 0.7859], ["O", 0.1134, 0.895, 0.5916], ["Al", 0.4001, 0.2051, 0.5055], ["O", 0.2523, 0.2167, 0.476], ["Al", 0.3776, 0.8684, 0.9239], ["O", 0.7001, 0.0353, 0.8729], ["Al", 0.5265, 0.4251, 0.7126], ["Al", 0.8643, 0.6638, 0.5223], ["Al", 0.8418, 0.792, 0.893], ["O", 0.1275, 0.1268, 0.9843], ["O", 0.1206, 0.6888, 0.739], ["O", 0.2029, 0.664, 0.5491], ["O", 0.0202, 0.0917, 0.4568], ["O", 0.6164, 0.5446, 0.8971], ["Al", 0.7844, 0.8934, 0.7353], ["O", 0.2491, 0.6905, 0.4745], ["Al", 0.8885, 0.0856, 0.6861], ["Al", 0.1215, 0.594, 0.5023], ["O", 0.474, 0.2399, 0.958], ["Al", 0.2343, 0.7935, 0.582], ["O", 0.6009, 0.345, 0.6685], ["O", 0.1402, 0.3784, 0.855], ["O", 0.2659, 0.2426, 0.6335], ["O", 0.7821, 0.6833, 0.8579], ["Al", 0.6887, 0.1914, 0.8688], ["O", 0.6325, 0.4168, 0.5837], ["O", 0.9907, 0.6784, 0.6766], ["O", 0.9923, 0.0663, 0.6392], ["O", 0.0105, 0.2587, 0.5218], ["O", 0.6453, 0.3912, 0.7501], ["O", 0.5244, 0.282, 0.5207], ["O", 0.0271, 0.6337, 0.8185], ["O", 0.2513, 0.7634, 0.9079], ["O", 0.2848, 0.9548, 0.9588], ["Al", 0.5827, 0.6963, 0.9173], ["O", 0.8968, 0.3039, 0.7695], ["O", 0.9462, 0.0796, 0.8014], ["O", 0.5037, 0.7531, 0.4907], ["O", 0.8049, 0.4761, 0.9607], ["Al", 0.3415, 0.9297, 0.6838], ["O", 0.305, 0.0064, 0.6334], ["O", 0.9886, 0.3041, 0.9521], ["Al", 0.3653, 0.1454, 0.6086], ["Al", 0.8246, 0.1586, 0.7817], ["O", 0.9445, 0.7292, 0.9331], ["O", 0.3455, 0.3277, 0.8046], ["Al", 0.6259, 0.6577, 0.4881], ["O", 0.0217, 0.6045, 0.4582], ["O", 0.5214, 0.1658, 0.769], ["Al", 0.3376, 0.6712, 0.8683], ["Al", 0.8665, 0.3739, 0.9241], ["O", 0.6988, 0.6294, 0.5386], ["O", 0.0989, 0.7539, 0.986], ["Al", 0.1346, 0.9901, 0.6369], ["Al", 0.1504, 0.7265, 0.7929], ["O", 0.3119, 0.7057, 0.618], ["Al", 0.3697, 0.7077, 0.5152], ["O", 0.774, 0.7054, 0.4714]]}, "definitions": "The barrier for holes is the channel's valence edge less the insulator's, and that for electrons is the insulator's conduction edge less the channel's. By our own rule, the glass's valence edge passes over one filled level for every 20 anions, which in oxides usually puts it 0.2 to 0.7 eV under the highest, and with nitrogen can put it further. Its conduction edge passes over up to as many empty levels that are spread over fewer than ten atoms.", "run_times": ["r²SCAN and HSE06 on the channel's crystal in our DFT code (8 atoms): 26 s on 16 vCPUs (Intel Xeon).", "melt, quench and vibrations of the glass with PET-MAD, 6 runs (125 atoms): 1,840 to 2,189 s each on 4 vCPUs (Intel Xeon).", "r²SCAN relaxation of the glass in our DFT code, 6 runs (125 atoms): 111 to 282 s each on 16 vCPUs (AMD EPYC, Intel Xeon).", "levels of the glass in our DFT code, once with HSE06 and twice with dielectric-dependent PBE0, 6 runs (125 atoms): 141 to 354 s each on 16 vCPUs (AMD EPYC, Intel Xeon).", "melt and quench of the insulator on the channel with PET-MAD, 10 runs (239 atoms): 743 to 2,150 s each on 16 vCPUs (AMD EPYC, Intel Xeon).", "r²SCAN relaxation of the stack in our DFT code, 10 runs (239 atoms): 76 to 174 s each on 16 vCPUs (AMD EPYC, Intel Xeon)."]}